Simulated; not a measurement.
{"formula": "TlMgCl3", "space_group": "Pnma", "property": "relaxed structure and formation energy", "method": {"name": "r²SCAN+rVV10", "program": "our DFT code"}, "notes": ["A learned potential took the relaxation's first steps, and DFT finished it. No distortion of lower symmetry was looked for, except any that an order of spins or orbitals brings, so the crystal may be unstable against one.", "The values with spin–orbit coupling rest on a further run, with no atom moved. All the others leave it out. In our tests on six compounds, our DFT code and VASP differed by 0.01 eV per atom on average in the coupling's effect on the formation energy.", "The hull is built from a list of measured and predicted phases of these elements, in the same method. Most of those were relaxed by a learned potential and then loosely by DFT, which in a few left the potential's cell as it was.", "Without spin–orbit coupling, which lowers free atoms of Tl, Pb, Bi and Po, the cohesive energy is too high.", "A label such as Cl1 counts that element's sites, in the structure's order.", "The formation energy is relative to hcp Tl, hcp Mg and Cl₂ molecules.", "Without spin–orbit coupling, the gap in r²SCAN+rVV10 of a halide of Tl or Pb is typically about 10% too narrow.", "With spin–orbit coupling a gap in r²SCAN+rVV10 is usually too narrow, so it needn't be nearer the real one than the gap without."], "structure": {"cell": {"a": 8.865, "b": 3.743, "c": 14.609}, "sites": [["Tl", "4c", 0.0593, 0.25, 0.1752], ["Mg", "4c", 0.339, 0.25, 0.9451], ["Cl", "4c", 0.2256, 0.25, 0.7945], ["Cl", "4c", 0.323, 0.25, 0.5013], ["Cl", "4c", 0.4765, 0.25, 0.0982]], "relaxed_in": "r²SCAN+rVV10", "before_relaxation": {"source": "a calculated one from the Open Quantum Materials Database", "space_group": "Pnma", "cell": {"a": 9.078, "b": 3.791, "c": 14.853}, "sites": [["Tl", "4c", 0.047, 0.25, 0.1771], ["Mg", "4c", 0.3396, 0.25, 0.9479], ["Cl", "4c", 0.2325, 0.25, 0.7975], ["Cl", "4c", 0.3194, 0.25, 0.5029], ["Cl", "4c", 0.4801, 0.25, 0.0958]]}}, "values": {"formation_energy_eV_per_atom": -1.85, "energy_above_hull_meV_per_atom": 0, "cohesive_energy_eV_per_atom": 3.47, "band_gap_eV": 3.19, "gap_is_direct": false, "least_direct_gap_eV": 3.69, "density_g_per_cm3": 4.59, "volume_Å3_per_atom": 24.24, "magnetic_order": "none", "formation_energy_with_spin_orbit_eV_per_atom": -1.814, "band_gap_with_spin_orbit_eV": 2.93, "least_direct_gap_with_spin_orbit_eV": 3.43, "dimensions_of_bonding": 3, "is_polar": false, "nearest_neighbours_Å": {"Mg–Cl": 2.42, "Tl–Cl": 3.17}, "neighbours": {"Tl": "8 Cl at 3.17 to 3.39 Å and 2 Tl at 3.74 Å [1 more Cl at 3.87 Å]", "Mg": "6 Cl at 2.42 to 2.56 Å [MgCl₆ octahedron, angles 84 to 97°]", "Cl1": "1 Mg at 2.42 Å and 4 Tl (2 at 3.17 and 2 at 3.19 Å)", "Cl2": "2 Mg at 2.50 Å (97° apart) and 3 Tl at 3.32 Å", "Cl3": "3 Mg (1 at 2.55 and 2 at 2.56 Å) and 1 Tl at 3.39 Å"}, "shortest_distances_of_other_pairs_Å": {"Mg–Mg": 3.74}, "lowest_mixture_of_other_formulas": [{"formula": "Tl4Mg3Cl10", "space_group": "I4/mmm", "share_of_atoms": 0.85, "formation_energy_eV_per_atom": -1.761, "structure_is_from": "Alexandria"}, {"formula": "MgCl2", "space_group": "R-3m", "share_of_atoms": 0.15, "formation_energy_eV_per_atom": -2.229, "structure_is_from": "the Materials Project"}], "energy_above_that_mixture_meV_per_atom": -19}, "notes_on_the_results": {"notes": ["Through its 8 Cl, Tl shares faces with 2 Tl, edges with 4 Tl and 5 Mg, and corners with 4 Tl and 3 Mg. Through its 6 Cl, Mg shares edges with 5 Tl and 4 Mg, and corners with 3 Tl.", "Another structure of this formula, one from the Materials Project in space group Pnma too but with its atoms arranged differently, lies 11 meV per atom above the crystal.", "The relaxed crystal is itself among the listed phases, one from OQMD.", "No moments survive from a start with parallel spins.", "The band gap is indirect, from Γ to a point near k = (0, 0.49, 0.01). The least direct gap lies at a point near k = (0, 0.48, 0). Here k is in the reciprocal axes of the conventional cell."], "on_the_method": {"known_error": "On compounds with a large volume per atom in our tests, it missed measured formation enthalpies by 0.06 eV per atom and volumes by 1.7% on average. Its competing phases and elements may have used any of our builds. Put on one zero, their energies agreed within 0.13 meV per atom in nine of ten, but about one magnetic run in fifty ended in another state."}}, "run_times": {"relaxation_and_ground_state": ["The learned potential PET-MAD, first guess at the structure, which DFT may not use (20 atoms): 12 s on 4 vCPUs (Intel Xeon).", "Our DFT code, r²SCAN+rVV10 single point, 2 runs (20 atoms): 16 s (16 k-points) and 30 s (20 k-points, spin-polarised) on 4 vCPUs.", "Our DFT code, r²SCAN+rVV10 relaxation, 2 runs (20 atoms): 6 s (84 k-points, 2 steps) and 14 s (20 k-points, 7 steps) on 16 vCPUs.", "Our DFT code, r²SCAN+rVV10 single point with band energies, 5 runs (20 atoms, 20 k-points): from 4 s (bands at 12 k-points) to 28 s (bands at 93 k-points) on 16 vCPUs, summing to 78 s.", "Our DFT code, r²SCAN+rVV10+SOC single point with band energies, 2 runs (20 atoms, 16 k-points): 8 s (with a search for the band edges over many further k-points) and 20 s (bands at 14 k-points) on 16 vCPUs.", "Together these used 37 vCPU-minutes."]}}